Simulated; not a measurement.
{"conductor": "TaC (rock salt)", "boundary": "Σ35 (513)[11-2] symmetric tilt boundary", "disorientation_deg": 34.0, "series": ["The resistance of grain boundaries in TaC (rock salt): symmetric tilt about [11-2]", "The resistance of the Σ35 (513)[11-2] symmetric tilt boundary in cubic conductors"], "method": "Landauer transmission at zero bias between two semi-infinite perfect crystals, from plane-wave PAW DFT in our DFT code, in r²SCAN, PBEsol, LAK (the meta-GGA of Lebeda, Aschebrock and Kümmel) and PBEsol+SOC (with spin–orbit coupling), all on one structure. The junction's potential comes from a slab of 128 atoms, with about 15 Å or more of each crystal, k-points that span 57 Å or more, Fermi–Dirac occupations at 300 K and no search for lower electronic states. Each crystal's potential comes from a bulk run of its own. The plane waves fade out smoothly around 390 eV in r²SCAN, 390 eV in PBEsol, 570 eV in LAK and 390 eV in PBEsol+SOC. The conductance per area, G, is averaged over the electrons' energies at 300 K, with the atoms at rest, and is summed over 698 inequivalent k-points in r²SCAN, which the program refined. With G₁ and G₂ the perfect crystals' ballistic conductances, the specific resistance is 1/G − (1/G₁ + 1/G₂)/2, a formula that takes the arriving electrons' directions to be randomised. 1 fΩ m² is 10⁻¹⁵ Ω m². In r²SCAN, PBEsol, LAK and PBEsol+SOC we left out the program's second self-consistent run, at 300 K and on refined k-points.", "structure_found_by": "The clean boundary is flat, ordered and at 0 K. 349 trials on interatomic potentials, ranked by the learned potential PET-MAD, proposed its forms, at the crystal's own composition. r²SCAN relaxed the best in a periodic bicrystal, whose boundaries are about 12 Å apart, and this is the lowest that ended soundly, or the simplest that ties with it. It was then set between two perfect crystals at r²SCAN's lattice, which were held at the offset of that bicrystal's grains, and r²SCAN relaxed the 18 Å between them again, in a slab with about 7 Å or more of each.", "tests": "On 15 ordered grain boundaries in 11 conductors, 25 Å of each crystal in the slab changed the resistance by at most 0.5%. Relaxing a region about 10 Å thicker around each of those boundaries changed its resistance by at most 2%. As a second code, SIESTA with TBtrans repeated 200 of our smaller ordered boundaries in PBEsol, on the same structures and by the same formula. Of those, 95 had a guest, and 183 were drawn at random. It gave no result on 2 more. Our DFT code's whole resistance differed from SIESTA's by a median 1.3%, and by at most 20%.", "lab_check": "We found no usable measurement of the resistance of a boundary or fault in such a compound. On elemental metals' clean boundaries this method missed its lab check, as in earlier studies, since real polycrystals resisted up to several times as much.", "doubts": ["Some of these results are doubtful; see the notes after them."], "results": {"r²SCAN": {"specific_resistance_fOhm_m2": 1.13, "conductance_per_fOhm_m2": 0.4872, "perfect_crystal's_ballistic_conductance_per_fOhm_m2": 1.08, "percent_of_channels_reflected": 55.0, "program's_estimate_of_the_k_sum's_error_in_the_conductance_percent": 0.7}, "PBEsol": {"specific_resistance_fOhm_m2": 1.13, "conductance_per_fOhm_m2": 0.4858, "perfect_crystal's_ballistic_conductance_per_fOhm_m2": 1.08, "percent_of_channels_reflected": 54.9, "program's_estimate_of_the_k_sum's_error_in_the_conductance_percent": 0.7}, "LAK": {"specific_resistance_fOhm_m2": 1.11, "conductance_per_fOhm_m2": 0.4914, "perfect_crystal's_ballistic_conductance_per_fOhm_m2": 1.09, "percent_of_channels_reflected": 54.7, "program's_estimate_of_the_k_sum's_error_in_the_conductance_percent": 0.7}, "PBEsol+SOC": {"specific_resistance_fOhm_m2": 1.14, "conductance_per_fOhm_m2": 0.4835, "perfect_crystal's_ballistic_conductance_per_fOhm_m2": 1.07, "percent_of_channels_reflected": 55.0, "program's_estimate_of_the_k_sum's_error_in_the_conductance_percent": 0.8}}, "range_across_methods_as_percent_of_their_mean": 2.1, "resistivity_that_one_such_boundary_across_a_line_every_10_nm_would_add_uOhm_cm": {"r²SCAN": 11.3, "PBEsol": 11.3, "LAK": 11.1, "PBEsol+SOC": 11.4}, "copper_calculated_likewise": {"boundary": "Σ5 (210)[001] symmetric tilt boundary", "specific_resistance_fOhm_m2": {"r²SCAN": 0.142, "PBEsol": 0.14, "LAK": 0.146}, "this_boundary's_over_that": {"r²SCAN": 8.0, "PBEsol": 8.1, "LAK": 7.6}}, "the_boundary": {"about": "In r²SCAN, for the clean boundary in the periodic bicrystal. A bond joins unlike atoms within 2.79 Å. An atom is disturbed if its neighbours lie, as a root mean square, over a tenth of the shortest bond from their places in either grain.", "lattice_constants_A": [4.462, 4.462, 4.462], "energy_J_m2": 2.34, "excess_volume_A3_per_A2": 0.24, "repeat's_area_A2": 29.4, "the_boundary's_plane_is": "no mirror or glide plane", "disturbed_atoms_per_nm2": 47.5, "net_bonds_missing_per_nm2": 10.2, "shortest_distances_A": {"bicrystal": {"C–C": 1.52, "C–Ta": 2.09, "Ta–Ta": 2.87}, "bulk": {"C–C": 3.16, "C–Ta": 2.23, "Ta–Ta": 3.16}}}, "its_electrons": {"method": "r²SCAN", "percent_reflected_at_0.15_eV_below_the_Fermi_level_at_it_and_0.15_eV_above": [55, 55, 55], "least_and_most_Bader_charge_e": {"between_the_crystals": {"C": [-2.02, -1.38], "Ta": [1.56, 2.02]}, "in_the_lower_crystal": {"C": -2.01, "Ta": 2.02}}}, "structure": {"repeat_in_the_plane_A": [[5.4647, 0.0, 0.0], [-0.9108, 5.3882, 0.0]], "lower_crystal": {"fills_the_heights_below_A": 3.1, "vectors_A": [[0.9108, -5.3882, 0.0], [5.4647, 0.0, 0.0], [2.7323, -1.3855, 0.7542]], "atoms_A": [["Ta", 2.27, 0.875, 2.911], ["C", 2.27, 2.722, 6.305]]}, "atoms_between_A": [["C", 3.173, 2.883, 3.275], ["Ta", 4.091, 4.886, 3.662], ["C", 0.457, 1.489, 4.038], ["Ta", 1.354, 3.491, 4.424], ["C", 3.186, 0.105, 4.799], ["Ta", 4.096, 2.119, 5.137], ["C", -0.451, 4.103, 5.558], ["Ta", 1.355, 0.717, 5.931], ["C", 2.261, 2.726, 6.302], ["Ta", 3.202, 4.727, 6.67], ["C", 4.998, 1.339, 7.049], ["Ta", 0.44, 3.331, 7.494], ["C", 1.368, 5.339, 7.816], ["Ta", 3.181, 1.975, 8.145], ["C", 4.093, 3.952, 8.574], ["Ta", 0.408, 0.555, 9.005], ["C", 1.364, 2.561, 9.3], ["Ta", 2.318, 4.602, 9.668], ["C", 4.106, 1.168, 10.107], ["Ta", -0.465, 3.154, 10.434], ["C", 0.398, 5.201, 10.816], ["Ta", 2.279, 1.751, 11.031], ["C", 3.313, 3.828, 11.689], ["Ta", 1.363, 4.327, 12.45], ["C", 0.512, 2.388, 12.471], ["Ta", 5.127, 0.396, 12.673], ["C", 3.295, 3.693, 13.205], ["Ta", 2.296, 1.74, 13.893], ["C", 0.398, 5.165, 14.105], ["Ta", -0.466, 3.12, 14.465], ["C", 4.149, 1.108, 14.763], ["Ta", 2.303, 4.544, 15.24], ["C", 1.37, 2.524, 15.625], ["Ta", 0.425, 0.508, 15.914], ["C", 4.099, 3.907, 16.333], ["Ta", 3.207, 1.913, 16.762], ["C", 1.372, 5.29, 17.095], ["Ta", 0.449, 3.278, 17.435], ["C", 5.017, 1.281, 17.861], ["Ta", 3.208, 4.67, 18.242], ["C", 2.286, 2.667, 18.6], ["Ta", 1.367, 0.667, 18.989], ["C", -0.439, 4.049, 19.364], ["Ta", 4.115, 2.055, 19.774], ["C", 3.201, 0.048, 20.114], ["Ta", 1.384, 3.433, 20.484], ["C", 0.472, 1.431, 20.877], ["Ta", 4.105, 4.824, 21.257]], "upper_crystal": {"fills_the_heights_above_A": 21.439, "vectors_A": [[-0.9108, 5.3882, 0.0], [-5.4647, 0.0, 0.0], [-2.7323, 1.3855, 0.7542]], "atoms_A": [["Ta", 2.284, 4.514, 15.217], ["C", 2.284, 2.666, 18.611]]}}, "notes_on_the_results": {"doubts": ["In the transmission's longer slab r²SCAN leaves a force of 0.20 eV/Å on a relaxed atom."]}, "run_times": ["r²SCAN relaxation between two leads, in our DFT code (86 atoms): 306 s on 32 vCPUs (Intel Xeon).", "r²SCAN transmission in our DFT code (128 atoms): 101 s on one H100.", "PBEsol transmission in our DFT code (128 atoms): 125 s on one H100.", "LAK transmission in our DFT code (128 atoms): 152 s on one H100.", "PBEsol+SOC transmission in our DFT code (128 atoms): 489 s on one H100."]}